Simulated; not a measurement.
{"formula": "La5IrSe4", "space_group": "I4/mmm", "property": "Bader charges", "method": {"name": "r²SCAN+rVV10, with Bader's analysis of the density", "program": "our DFT code", "known_error": "In our tests on over 100 crystals, our DFT code's and VASP's mean charges of an element differed by 0.01 e in the median, and by about 0.3 e at most, in perchlorates, where our DFT code's match a calculation with all the electrons."}, "notes": ["Sites are numbered by element in the order of the structure's list, and are given only where an element's atoms differ by 0.05 e or more.", "A Bader charge is not an oxidation state: in a salt it's usually smaller, and in an alloy it also counts how the atoms share the space.", "Our own script averages the atoms' charges, and gives any maximum of the density on a bond between two like atoms of a non-metal or metalloid to those atoms.", "Electrons between the atoms, as in an electride, count as an atom's unless the density has a maximum there.", "The values leave out spin–orbit coupling."], "structure": {"cell": {"a": 4.306, "c": 30.12}, "sites": [["La", "2a", 0, 0, 0], ["La", "4e", 0, 0, 0.2034], ["La", "4e", 0, 0, 0.4086], ["Ir", "2b", 0, 0, 0.5], ["Se", "4e", 0, 0, 0.102], ["Se", "4e", 0, 0, 0.3051]], "relaxed_in": "r²SCAN+rVV10", "starting_structure": "a calculated one from the Alexandria database"}, "values": {"mean_charges_e": {"La": 1.54, "Ir": -1.88, "Se": -1.46}, "charges_of_unlike_sites_e": {"Se1": -1.41, "Se2": -1.51}, "mean_basin_volumes_Å3": {"La": 23.0, "Ir": 33.6, "Se": 32.7}}, "ground_state": {"method": "r²SCAN+rVV10", "program": "our DFT code", "energy_above_hull_meV_per_atom": 23, "magnetic_order": "none"}, "run_times": {"this_property": ["Our DFT code, r²SCAN+rVV10 single point with Bader charges (10 atoms, 324 k-points): 31 s on 4 vCPUs (AMD EPYC)."]}}